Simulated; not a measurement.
{"film": "amorphous Ga₂O₃", "defect": "one added H", "series": "Added H atoms in amorphous Ga₂O₃, from site to site", "method": "Plane-wave PAW DFT in our DFT code, at the one k-point (¼, ¼, ¼) and at the film's own fixed lattice. r²SCAN found the structures, with the middle of a smooth cutoff at 330 eV in the searches and then at 540 eV. HSE06, DD-PBE0 and HISS are single points at those structures, at 510 eV. DD-PBE0 has 1/ε∞ = 0.307 of exact exchange, by the film's calculated ε∞, and HISS is a double range-separated hybrid. An even number of electrons was relaxed without spin, and then tested for a lower magnetic state in r²SCAN, but in the hybrids only at saddles with a narrow gap. \"HSE06, relaxed\" is no single point, but has each structure converged again in HSE06. At each charge DFT relaxed starting structures about the site, and for a full shell that stayed there a learned potential proposed more. The lowest form at the site was taken, which needn't be the lowest in the cell. Where hops were searched, it then settled, step by step, into any lower minimum that it reaches with its electrons kept, either over less than 0.2 eV or, if that minimum is no hop away, by a way no higher than its lowest hop. Values are for the settled form unless they say otherwise. H was searched throughout one sphere, of radius 3.5 Å about an O, so its forms lie at different places. At +1 it's a hydroxyl. At −1 it was searched as H⁻ on metal, and separately as a hydroxyl beside two electrons that metals trap within 4.2 Å of the H, and a level takes the lower of those in each method unless it says otherwise. That second search mostly began by drawing two metals together as the O between them made way. It had no learned potential, hops or settling, so how fast its form arises is unknown, and charge 0 wasn't started from it. A hop moves an O or H by over 1.5 Å to another site, or changes what an H is bonded to. It keeps any trapped electrons at every minimum and saddle on its way, and in r²SCAN has a barrier back of at least 0.15 eV. Its barrier is r²SCAN's highest saddle over the start, with no zero-point energy or correction for images. Where it has several, those within 0.1 eV of that one were tested too, and some lower ones, as where its prefactor is large. Its rate adds the waiting time over any of them that lengthens the wait by a quarter or more in some method. An untested one may still be the slowest. A rate is along that one way, and counts no time in any minimum but the start. A hop's end may fall further. A single hop may be undone, so these aren't the activation energies of diffusion. Climbing-image nudged elastic bands (NEBs) ran towards the likeliest neighbouring minima. A saddle was sought at each hump, and any that converged was relaxed down both sides, until saddles, or NEBs with no hump, joined the two ends, or a few rounds had run. The lowest hops found are given, with each sort of end in turn. Rates are from harmonic transition-state theory with quantum modes and no thermal expansion, times Skodje and Truhlar's tunnelling factor for a parabolic barrier. A prefactor is one saddle's rate divided by exp(−barrier/kT), so it includes the zero-point energy, which the barrier leaves out. Every method's rate has r²SCAN's prefactor, in which any other mode within 15 cm⁻¹ of zero counts as 15. The modes are the whole cell's, at the lower cutoff. Structures and charges are r²SCAN's. In, Ga and Zn count as bonded to O within 2.65, 2.35 and 2.5 Å, and to H within 2.45, 2.2 and 2.25. A bond to O is broken or made if it passes that by 0.15 Å on both sides. Coordinates are in Å from the O, the vacant site, the H or the middle of two H.", "film's_making": "The film is modelled by 8 cubic, periodic and stoichiometric cells of 180 atoms, with no surface and no hydrogen of their own. A learned potential cooled each from a melt, at 10 K/ps from 1,900 to 700 K, at no pressure. r²SCAN relaxed the cells to zero pressure, though a cube keeps a shear stress of about 1 GPa, and aged them: it put a vacancy (neutral, and +2) or a proton at each O, or a hydride beside each metal atom, relaxed, undid that and relaxed again, and kept any form that was over 0.04 eV lower with no O–O or metal–metal bond. A wider search can still find lower ones. A sputtered or ALD film isn't made so, and its structure may differ.", "known_errors": "At 34 sites r²SCAN's search was repeated with twice the effort and another seed. Of their 50 lowest barriers, 37 stayed within 0.05 eV. The rest moved by a median of 24%, and three several-fold, mostly as the defect began in another form. At the full cutoff and with opposite finite differences, 12 hops' r²SCAN prefactors moved by 0.08 of a decade (root mean square; 20%), but the harmonic approximation itself wasn't tested. Converged again in cells eight times as large, in r²SCAN at the lower cutoff, 61 barriers moved by 0.10 eV (root mean square; 12% of their mean), and most where the defect rearranges the film widely. Nine more had saddles whose filled level lay over r²SCAN's conduction edge or within 0.3 eV of it, and at least four of those ionised. Even with their electrons kept at the defect, the nine fell by 25% on average (17% in HSE06 at those structures), and two by over 75%. At the same structures, 31 r²SCAN barriers differed in VASP by 0.05 eV (root mean square; 6%). Against the RPA at the same structures, 36 barriers of defects with H were on average 12% lower in r²SCAN, and 7 to 8% in HSE06 and DD-PBE0, while HISS's scattered by 12%. For 24 of bare vacancies, the root mean square difference was 5% in HSE06 and DD-PBE0, 10% in r²SCAN and 14% in HISS. ", "lab_check": "We found no measurement of single hops in a film, or of H⁻'s, so only H⁺'s long-range diffusion was tested. For H⁺ in crystalline In₂O₃, HSE06's diffusivity at 450 °C was 6 times the measured one, within our bar of 30 times, but its activation energy was 44% (0.21 eV) too high, which misses our bar of 25%. In amorphous InGaZnO₄, HSE06's diffusivity (a geometric mean of eight cells) was off from four measured ones by a factor of 12 (from the logarithms' root mean square), within the bar of 30, being about 12 times too low at 100 °C and 19 times too high at 400. Its activation energy was 54% (0.44 eV) over the slope through those four, which misses the bar of 25%, and the other methods' were 46 to 68% over. The search was widened after the first comparison, in which HSE06 had a factor of 14 and 61%. The four are from one study, by way of a later paper's figure, of films rich in H whose ratio we took to be 1:1:1, and don't lie on one line: deuterium's slope up to 200 °C is 0.89 eV, and H's from 300 °C is 1.29. In crystalline ZnO, where we set no bar as measured slopes disagree, HSE06's diffusivity at 300 °C was about 85 times two measured ones, which traps may lower. Models of films' anneals and transistors' drift that were built on like calculations have missed their tests against measurements.", "cell": {"atoms": "Ga72 O108", "side_Å": 12.74, "film's_density_g/cm³": 5.26}, "site": "cell 3, site 165, an O that was chosen at random, apart from its cell's others", "charges": [{"charge": "+1", "start": {"hydrogen_is": "a hydroxyl", "hydrogen": [{"nearest_O_Å": 0.994, "next_O_Å": 1.69, "between_those_O_Å": 2.67, "nearest_O's_metals": "Ga at 1.86 Å (4 O), Ga at 1.96 Å (5 O)", "Bader_charge_e": 0.63}]}, "search": "21 relaxations at neighbouring places, 26 NEBs and 30 saddles", "hops": [{"hop": "the proton moves to another O", "saddles_on_the_way": 5, "at_the_highest": "a rearrangement on the way", "H_moves_Å": [3.56], "film's_change": {"furthest_move": "Ga by 1.22 Å", "move_over_0.5_Å": "2 Ga and 1 O", "bonds_broken": "3 Ga–O", "bonds_made": "4 Ga–O"}, "saddle": {"its_unstable_mode_moves_most": "Ga", "hydrogen": [{"nearest_O_Å": 0.999, "next_O_Å": 1.72, "between_those_O_Å": 2.72, "nearest_O's_metals": "Ga at 1.86 Å (4 O), Ga at 1.93 Å (5 O)", "Bader_charge_e": 0.62}], "moving_O's_metals": "Ga at 1.95 Å (5 O), Ga at 1.96 Å (5 O), Ga at 2.00 Å (5 O)", "atoms_within_3.5_Å_of_the_moving_O_xyz": "O 0.00 0.00 0.00; Ga 0.60 -1.00 1.56; Ga 0.99 -0.55 -1.60; Ga -1.72 -0.05 -1.00; Ga 1.02 2.27 0.07; O 2.17 0.94 -1.20; O -0.65 -0.30 -2.60; O -0.93 -2.22 1.35; O -2.63 0.83 0.36; O 0.73 -2.46 -1.19; O 2.41 -1.05 1.09; O 0.10 0.25 2.90; Ga -0.89 -2.83 -0.38; O -0.54 2.76 1.05; O 0.37 2.59 -1.68; O -2.18 -1.87 -1.26; O 2.37 1.73 1.27; Ga -0.97 1.76 2.57; Ga 3.38 0.46 0.17", "imaginary_wavenumber_cm⁻¹": 74}, "end": {"hydrogen_is": "a hydroxyl", "hydrogen": [{"nearest_O_Å": 0.984, "next_O_Å": 1.73, "between_those_O_Å": 2.67, "nearest_O's_metals": "Ga at 1.84 Å (4 O), Ga at 1.91 Å (5 O)", "Bader_charge_e": 0.63}]}, "end_over_the_start_eV": {"r²SCAN": 0.56, "HSE06": 0.54, "DD-PBE0": 0.54, "HISS": 0.53, "HSE06, relaxed": 0.55}, "barrier_eV": {"r²SCAN": 0.79, "HSE06": 0.83, "DD-PBE0": 0.87, "HISS": 0.93, "HSE06, relaxed": 0.84}, "barrier's_range_across_methods": {"eV": 0.14, "percent_of_their_mean": 17}, "zero-point_change_eV": -0.02, "other_saddles_that_slow_it": [{"over_r²SCAN's_highest_eV": {"r²SCAN": -0.03, "HSE06": -0.07, "DD-PBE0": -0.1, "HISS": -0.15}, "imaginary_wavenumber_cm⁻¹": 235, "zero-point_change_eV": -0.01, "prefactor_THz": {"100 °C": 9.7, "250 °C": 11.0, "400 °C": 12.0}}, {"over_r²SCAN's_highest_eV": {"r²SCAN": -0.1, "HSE06": -0.17, "DD-PBE0": -0.21, "HISS": -0.3}, "imaginary_wavenumber_cm⁻¹": 70, "zero-point_change_eV": 0.01, "prefactor_THz": {"100 °C": 4.2, "250 °C": 4.8, "400 °C": 5.2}}], "rates": {"100 °C": {"prefactor_THz": 20.0, "log10_of_the_rate_per_second": {"r²SCAN": 2.4, "HSE06": 1.9, "DD-PBE0": 1.5, "HISS": 0.8, "HSE06, relaxed": 1.8}, "range_in_decades": 1.6, "H's_rate_over_D's": 1.0}, "250 °C": {"prefactor_THz": 19.0, "log10_of_the_rate_per_second": {"r²SCAN": 5.4, "HSE06": 5.1, "DD-PBE0": 4.8, "HISS": 4.3, "HSE06, relaxed": 5.0}, "range_in_decades": 1.0, "H's_rate_over_D's": 1.0}, "400 °C": {"prefactor_THz": 19.0, "log10_of_the_rate_per_second": {"r²SCAN": 7.0, "HSE06": 6.8, "DD-PBE0": 6.6, "HISS": 6.3, "HSE06, relaxed": 6.8}, "range_in_decades": 0.7, "H's_rate_over_D's": 1.0}}, "notes": ["Its rates, and H's over D's (in r²SCAN), count the other saddles given too, while the barrier and the prefactor beside them are those of r²SCAN's highest alone. A height over it is from single points at both saddles, as the search left them, with spin tested only at a narrow gap. Relaxed HSE06 takes HSE06's."]}, {"hop": "the proton moves to another O", "saddles_on_the_way": 1, "H_moves_Å": [2.98], "film's_change": {"furthest_move": "O by 0.57 Å", "move_over_0.5_Å": "1 O", "bonds_broken": "1 Ga–O"}, "saddle": {"its_unstable_mode_moves_most": "H", "hydrogen": [{"nearest_O_Å": 1.138, "next_O_Å": 1.31, "between_those_O_Å": 2.34, "nearest_O's_metals": "Ga at 1.86 Å (4 O), Ga at 1.91 Å (5 O)", "Bader_charge_e": 0.61}], "atoms_within_3.5_Å_of_the_moving_H_xyz": "H 0.00 0.00 0.00; O -0.73 -0.84 -0.23; O 0.16 1.30 0.11; Ga -1.88 0.54 0.43; Ga 0.07 -0.95 -1.90; O -0.12 0.81 -2.50; O 1.84 -1.24 -1.42; O 1.21 -0.33 2.43; Ga -0.54 2.36 -1.34; O -1.70 1.06 2.17; Ga 1.55 2.48 0.45; Ga -0.52 -0.15 2.95; O -2.25 1.88 -0.79; O 2.60 1.72 -0.94; Ga 2.87 0.18 -1.97", "imaginary_wavenumber_cm⁻¹": 666}, "end": {"hydrogen_is": "a hydroxyl", "hydrogen": [{"nearest_O_Å": 1.04, "next_O_Å": 1.43, "between_those_O_Å": 2.45, "nearest_O's_metals": "Ga at 1.87 Å (4 O), Ga at 2.11 Å (5 O)", "Bader_charge_e": 0.64}]}, "end_over_the_start_eV": {"r²SCAN": -0.02, "HSE06": -0.06, "DD-PBE0": -0.09, "HISS": -0.17, "HSE06, relaxed": -0.05}, "barrier_eV": {"r²SCAN": 1.02, "HSE06": 1.02, "DD-PBE0": 1.03, "HISS": 1.07, "HSE06, relaxed": 1.03}, "barrier's_range_across_methods": {"eV": 0.05, "percent_of_their_mean": 5}, "zero-point_change_eV": -0.09, "rates": {"100 °C": {"prefactor_THz": 81.0, "log10_of_the_rate_per_second": {"r²SCAN": 0.2, "HSE06": 0.2, "DD-PBE0": 0.0, "HISS": -0.5, "HSE06, relaxed": 0.0}, "range_in_decades": 0.7, "H's_rate_over_D's": 3.0}, "250 °C": {"prefactor_THz": 36.0, "log10_of_the_rate_per_second": {"r²SCAN": 3.8, "HSE06": 3.7, "DD-PBE0": 3.7, "HISS": 3.3, "HSE06, relaxed": 3.7}, "range_in_decades": 0.5, "H's_rate_over_D's": 2.2}, "400 °C": {"prefactor_THz": 24.0, "log10_of_the_rate_per_second": {"r²SCAN": 5.8, "HSE06": 5.8, "DD-PBE0": 5.7, "HISS": 5.4, "HSE06, relaxed": 5.7}, "range_in_decades": 0.4, "H's_rate_over_D's": 1.9}}}, {"hop": "the proton moves to another O", "saddles_on_the_way": 1, "H_moves_Å": [2.73], "film's_change": {"furthest_move": "O by 0.35 Å"}, "saddle": {"its_unstable_mode_moves_most": "H", "hydrogen": [{"nearest_O_Å": 1.186, "next_O_Å": 1.29, "between_those_O_Å": 2.41, "nearest_O's_metals": "Ga at 1.86 Å (4 O), Ga at 1.88 Å (4 O)", "Bader_charge_e": 0.64}], "atoms_within_3.5_Å_of_the_moving_H_xyz": "H 0.00 0.00 0.00; O 1.08 0.01 -0.49; O -0.97 0.53 0.68; Ga 1.14 1.66 0.41; Ga -2.52 -0.06 -0.14; O -1.76 0.66 -1.83; O -1.76 -2.02 0.00; O 0.77 1.86 2.14; Ga -1.24 1.44 2.28; Ga 2.41 -0.02 -1.79; O 0.35 2.90 -0.76; Ga -0.39 -2.87 -0.95; O 1.13 -2.89 0.24; Ga -0.91 2.28 -1.96; O 1.02 -1.16 2.98; O -0.83 -2.08 -2.61", "imaginary_wavenumber_cm⁻¹": 1116}, "end": {"hydrogen_is": "a hydroxyl", "hydrogen": [{"nearest_O_Å": 0.981, "next_O_Å": 2.1, "between_those_O_Å": 2.87, "nearest_O's_metals": "Ga at 1.93 Å (6 O), Ga at 1.93 Å (5 O), Ga at 2.20 Å (5 O)", "Bader_charge_e": 0.63}]}, "end_over_the_start_eV": {"r²SCAN": 0.46, "HSE06": 0.44, "DD-PBE0": 0.41, "HISS": 0.37, "HSE06, relaxed": 0.44}, "barrier_eV": {"r²SCAN": 1.18, "HSE06": 1.16, "DD-PBE0": 1.15, "HISS": 1.13, "HSE06, relaxed": 1.16}, "barrier's_range_across_methods": {"eV": 0.05, "percent_of_their_mean": 4}, "zero-point_change_eV": -0.1, "rates": {"100 °C": {"prefactor_THz": 1300.0, "log10_of_the_rate_per_second": {"r²SCAN": -0.8, "HSE06": -0.6, "DD-PBE0": -0.5, "HISS": -0.2, "HSE06, relaxed": -0.6}, "range_in_decades": 0.6, "H's_rate_over_D's": 5.8}, "250 °C": {"prefactor_THz": 370.0, "log10_of_the_rate_per_second": {"r²SCAN": 3.2, "HSE06": 3.3, "DD-PBE0": 3.5, "HISS": 3.6, "HSE06, relaxed": 3.3}, "range_in_decades": 0.4, "H's_rate_over_D's": 3.2}, "400 °C": {"prefactor_THz": 200.0, "log10_of_the_rate_per_second": {"r²SCAN": 5.5, "HSE06": 5.6, "DD-PBE0": 5.7, "HISS": 5.8, "HSE06, relaxed": 5.6}, "range_in_decades": 0.3, "H's_rate_over_D's": 2.4}}}]}, {"charge": "−1", "start": {"hydrogen_is": "H on metal", "hydrogen": [{"nearest_O_Å": 2.348, "its_metals": "Ga at 1.72 Å (5 O), Ga at 1.75 Å (4 O)", "Bader_charge_e": -0.5}]}, "search": "22 relaxations at neighbouring places, 13 NEBs and 18 saddles", "ionising": "It can give electrons to the conduction band, as it becomes a hydroxyl. In r²SCAN the lowest such way found has its top 1.51 eV over the start. That is only an upper bound, and has no rate, since the band lies well over its true edge at this k-point.", "hops": [{"hop": "H moves among the metals", "saddles_on_the_way": 1, "H_moves_Å": [1.82], "film's_change": {"furthest_move": "O by 2.21 Å", "move_over_0.5_Å": "2 O", "bonds_broken": "2 Ga–O", "bonds_made": "3 Ga–O"}, "saddle": {"its_unstable_mode_moves_most": "O", "hydrogen": [{"nearest_O_Å": 2.337, "its_metals": "Ga at 1.70 Å (4 O), Ga at 1.88 Å (5 O)", "Bader_charge_e": -0.5}], "moving_O's_metals": "Ga at 1.81 Å (5 O), Ga at 1.86 Å (4 O)", "atoms_within_3.5_Å_of_the_moving_O_xyz": "O 0.00 0.00 0.00; Ga 1.27 -0.97 -0.85; Ga -1.64 0.59 -0.65; Ga -0.74 0.67 2.26; O -1.57 1.69 0.98; O 2.54 0.31 0.06; H -1.41 0.06 -2.25; O -2.55 -1.11 -0.46; O 0.12 -2.44 -1.68; Ga 2.20 1.96 -0.51; O 2.04 -2.21 0.44; O -0.30 -1.00 2.91; Ga 0.91 -2.16 2.04; O 0.91 1.53 2.75; Ga -1.77 -2.47 -1.40; O 2.12 -0.66 -2.52; O 0.82 3.01 -1.27", "imaginary_wavenumber_cm⁻¹": 94}, "end": {"hydrogen_is": "H on metal", "hydrogen": [{"nearest_O_Å": 2.571, "its_metals": "Ga at 1.61 Å (3 O), Ga at 2.07 Å (5 O)", "Bader_charge_e": -0.46}]}, "end_over_the_start_eV": {"r²SCAN": -0.28, "HSE06": -0.27, "DD-PBE0": -0.27, "HISS": -0.28, "HSE06, relaxed": -0.27}, "barrier_eV": {"r²SCAN": 0.5, "HSE06": 0.5, "DD-PBE0": 0.5, "HISS": 0.5, "HSE06, relaxed": 0.5}, "barrier's_range_across_methods": {"eV": 0.01, "percent_of_their_mean": 1}, "zero-point_change_eV": -0.01, "rates": {"100 °C": {"prefactor_THz": 8.1, "log10_of_the_rate_per_second": {"r²SCAN": 6.2, "HSE06": 6.1, "DD-PBE0": 6.2, "HISS": 6.1, "HSE06, relaxed": 6.1}, "range_in_decades": 0.1, "H's_rate_over_D's": 1.1}, "250 °C": {"prefactor_THz": 7.8, "log10_of_the_rate_per_second": {"r²SCAN": 8.1, "HSE06": 8.1, "DD-PBE0": 8.1, "HISS": 8.1, "HSE06, relaxed": 8.0}, "range_in_decades": 0.1, "H's_rate_over_D's": 1.1}, "400 °C": {"prefactor_THz": 7.7, "log10_of_the_rate_per_second": {"r²SCAN": 9.2, "HSE06": 9.1, "DD-PBE0": 9.1, "HISS": 9.1, "HSE06, relaxed": 9.1}, "range_in_decades": 0.0, "H's_rate_over_D's": 1.1}}}, {"hop": "from H on metal to a hydroxyl", "saddles_on_the_way": 1, "H_moves_Å": [2.26], "film's_change": {"furthest_move": "O by 1.61 Å", "move_over_0.5_Å": "3 O and 1 Ga", "bonds_broken": "3 Ga–O", "bonds_made": "3 Ga–O"}, "saddle": {"its_unstable_mode_moves_most": "H", "hydrogen": [{"nearest_O_Å": 1.43, "next_O_Å": 2.42, "between_those_O_Å": 3.11, "nearest_O's_metals": "Ga at 1.84 Å (5 O), Ga at 1.87 Å (5 O)", "its_metals": "Ga at 1.67 Å (3 O), Ga at 1.92 Å (4 O)", "Bader_charge_e": -0.09}], "atoms_within_3.5_Å_of_the_moving_H_xyz": "H 0.00 0.00 0.00; O 0.76 0.78 -0.93; Ga -1.52 -0.43 -0.53; Ga -0.27 -0.39 1.86; O 1.60 -0.69 1.68; O -1.82 1.16 -1.57; O -1.65 1.11 1.82; O -1.22 -1.78 -1.83; Ga -0.18 1.83 -2.17; Ga 1.98 2.08 -0.44; Ga 0.31 -1.40 -2.79; O -0.99 -2.21 2.14; O 2.22 1.97 1.36; O -3.23 -0.60 0.10; O 2.05 -1.64 -2.19; O 0.18 0.34 -3.43", "imaginary_wavenumber_cm⁻¹": 1055}, "end": {"hydrogen_is": "a hydroxyl", "hydrogen": [{"nearest_O_Å": 0.971, "next_O_Å": 2.53, "between_those_O_Å": 2.8, "nearest_O's_metals": "Ga at 1.94 Å (5 O), Ga at 2.00 Å (5 O)", "Bader_charge_e": 0.54}], "trapped_electrons": {"of_the_highest_filled_level": "Ga with 3 O has 17% (and gains 0.67 e), Ga with 3 O has 15% (and gains 0.54 e)", "closest_of_those_metals": "Ga–Ga at 2.51 Å, against 2.98 in the perfect film"}}, "end_over_the_start_eV": {"r²SCAN": -0.21, "HSE06": -0.27, "DD-PBE0": -0.26, "HISS": -0.24, "HSE06, relaxed": -0.28}, "barrier_eV": {"r²SCAN": 1.28, "HSE06": 1.32, "DD-PBE0": 1.4, "HISS": 1.52, "HSE06, relaxed": 1.33}, "barrier's_range_across_methods": {"eV": 0.24, "percent_of_their_mean": 17}, "zero-point_change_eV": -0.08, "rates": {"100 °C": {"prefactor_THz": 160.0, "log10_of_the_rate_per_second": {"r²SCAN": -3.1, "HSE06": -3.7, "DD-PBE0": -4.7, "HISS": -6.3, "HSE06, relaxed": -3.7}, "range_in_decades": 3.2, "H's_rate_over_D's": 2.9}, "250 °C": {"prefactor_THz": 66.0, "log10_of_the_rate_per_second": {"r²SCAN": 1.5, "HSE06": 1.1, "DD-PBE0": 0.3, "HISS": -0.8, "HSE06, relaxed": 1.0}, "range_in_decades": 2.3, "H's_rate_over_D's": 2.0}, "400 °C": {"prefactor_THz": 46.0, "log10_of_the_rate_per_second": {"r²SCAN": 4.1, "HSE06": 3.7, "DD-PBE0": 3.2, "HISS": 2.3, "HSE06, relaxed": 3.7}, "range_in_decades": 1.8, "H's_rate_over_D's": 1.7}}}]}], "note_on_the_runs": "A run of rough relaxations has up to four, with the time of all and the steps of the longest.", "run_times": ["rough r²SCAN relaxations of a search, in our DFT code, 12 runs (181 atoms): 103 to 487 s each on 8 vCPUs (AMD EPYC).", "rough r²SCAN bands, with their saddles and descents, in our DFT code, 39 runs (181 atoms): 153 to 3,362 s each on 8 vCPUs (AMD EPYC, Intel Xeon).", "r²SCAN saddle search and single point, in our DFT code, 6 runs (181 atoms): 305 to 349 s each on 8 vCPUs (AMD EPYC).", "single points in HSE06, DD-PBE0, HISS, with the search for lower states, in our DFT code, 10 runs (181 atoms): 37 to 60 s each on one H200.", "HSE06 saddle search and single point, in our DFT code, 5 runs (181 atoms): 25 to 32 s each on one H200.", "r²SCAN relaxation and single point, in our DFT code, 5 runs (181 atoms): 239 to 350 s each on 8 vCPUs (AMD EPYC).", "HSE06 relaxation and single point, in our DFT code, 5 runs (181 atoms): 20 to 25 s each on one H200.", "the whole cell's rough r²SCAN force constants, by finite differences, in our DFT code, 7 runs (181 atoms): 167 to 221 s each on one H200.", "the whole cell's rough r²SCAN force constants, by finite differences, in our DFT code, 3 runs (181 atoms): 176 to 226 s each on one H100.", "single points in r²SCAN, HSE06, DD-PBE0, HISS, with the search for lower states, in our DFT code, 4 runs (181 atoms): 41 to 57 s each on one H100."]}